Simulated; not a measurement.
{"reaction": "[Fe(CN)(H₂O)₅]⁺ + CN⁻ ⇌ [Fe(CN)₂(H₂O)₄] + H₂O", "what": "Binding of CN⁻, to give Fe(II) with 2 × cyanide, at a net charge of 0", "ligand": {"name": "cyanide", "as_a_neutral_molecule": "HCN", "SMILES_without_its_movable_protons,_and_with_its_donors_numbered": "[C-:1]#[N:2]"}, "about": "An equilibrium in water at 25 °C and infinite dilution, of the sort that decides what wet etches, cleans and polishes dissolve and keep in solution. A complex here has one central atom, and is given in its lowest form found, with whatever number of bound waters that has. Ions and ligands are crossed to fill series, so many of these species would really precipitate, polymerise or react further, or form too slowly to be seen, and none of that is considered.", "series": ["Binding of CN⁻, to give M(II) with 2 × cyanide, at a net charge of 0", "Binding of L, with a charge of −1, to give Fe(II) with 2 × L, at a net charge of 0", "Binding of CN⁻, to give Fe(II) with n × cyanide, at a net charge of +2 − n"], "method": {"solvent": "There are two models of the water, both inside a continuum. The fuller one gives each solute 12 explicit outer waters, beyond any that are bound to its centre. The other has no outer waters. The continuum has no hydrogen bonds, and hydrates small or highly charged ions too weakly, so without outer waters a reaction that neutralises charge is often too favourable by many powers of ten.", "structures": "The learned potential OrbMol-v2, with a cheap continuum and corrections from DFT, searched the number of bound waters, the donors, the protons' places, the shape and the conformation. The lowest forms were then relaxed in B3LYP-D4 by PySCF, in C-PCM water with SMD's radii, with def2-SVP on H to F, def2-TZVP on heavier atoms (less the main groups' f functions), and diffuse functions on N, chalcogens and halogens. They were ranked by their free energy in ωB97M-V, the main method, less 8 kJ/mol for each bound water, which is our estimate of its gain from outer waters. The lowest was given outer waters, as were any close second and any likely form with one or two more bound waters, which may last only among outer ones. The lowest of those was then taken, by that method and the potential's vibrations, or by DFT's own where those were in doubt. It's used in every method. The model with no outer waters uses the form from which that cluster was begun, which needn't be its own lowest. Except under its clusters, a species is described below as it is with no outer waters.", "outer_waters": "The learned potential searched about 250 arrangements of the outer waters on that form, and B3LYP-D4 relaxed the whole of the likeliest cluster in which the solute keeps its protons and ligands. Its vibrations are from one-sided differences of DFT's forces, less the potential's estimate of their anharmonic error. A solute X has the chemical potential of X(H₂O)₁₂, less that of (H₂O)₁₂ at a twelfth of the liquid's concentration. One minimum so stands for the liquid's many arrangements. Bound waters may come off as it relaxes, which leaves more than 12 outer ones, and those further ones are subtracted at water's own chemical potential. The solute's conformation isn't searched again among the waters, so it may keep an inner hydrogen bond that they would really open. A free ligand, or an ion with only water's ligands, usually has the mean of two or three independent searches. Any CCSD(T) value with outer waters is ωB97M-V's, plus what CCSD(T) changes in the reaction without them, in which each proton is for this counted as H₃O⁺ less H₂O. There is none if a species has another form among the waters.", "free_energies": "All methods share the terms for nuclear motion: a rigid rotor with B3LYP-D4's unscaled harmonic vibrations, from differences of its forces, with Grimme's free-rotor entropy for modes under about 100 cm⁻¹. Small imaginary wavenumbers, which waters' nearly free turns often give, count as real. The terms include the spin's multiplicity and the symmetry number, which for a complex and its clusters is that of its donors on the nearest ideal polyhedron, halved if it's chiral and its ligand isn't. A linear complex has the whole molecule's, if that is larger. Other forms, conformers and orbital degeneracy aren't counted. Solutes are at 1 mol/L, and water is the pure liquid.", "energies": "Final energies are single points by PySCF, in the def2-TZVPD basis with density fitting, in SMD's continuum of water at 25 °C, with SMD18's radii for Br and I and at least 2 Å for each metal. Elements past Kr have def2's scalar-relativistic core potentials, and there is no other relativity, no spin–orbit coupling and no counterpoise correction. The second continuum is C-PCM, with 1.2 times the van der Waals radii (1.32 Å for H, and at least 2.4 Å for metals) and no surface tensions. The values in a vacuum are on the same structures. There most ions with two or more negative charges don't bind their last electrons, which only the basis holds in. Open shells are unrestricted. Several fillings of the centre's open shell were tried where its levels lie close.", "water": "With outer waters, a water molecule's chemical potential is the step from (H₂O)₁₂ to (H₂O)₁₃, by the means of about 16 searches of each. Without them, it's that of one molecule in the continuum, at 55.34 mol/L.", "properties": "Charges, spins and Wiberg's bond orders are of ωB97M-V's orbitals in SMD, in intrinsic atomic orbitals that are built on the free atoms' Hartree–Fock orbitals. The frontier levels are that calculation's too, where the lowest empty one is often a diffuse state, and the dipole is about the centre of mass.", "tests": "Of 464 species that were searched again with twice the starts, 13 came out over 14 kJ/mol lower with outer waters, which is 2.5 powers of ten in a constant, and 13 as much higher. The largest fall was 25 kJ/mol. Of 925 searches of outer waters on ions that had several, 1 ended over 25 kJ/mol above their middle one, or the lower of two. Such a stray is left out, but wouldn't be noticed in a complex with a ligand, which nearly always has only one. In 189 reactions with no outer waters, ωB97M-V/def2-QZVPPD was 2.9 kJ/mol from the main method on average (4.2% of their free energies' mean size). In 189 reactions with no outer waters, ωB97M-V by Psi4 was 0.9 kJ/mol from the main method on average (1.3% of their free energies' mean size).", "runs": "The runs below include those on rival forms, whose warnings needn't apply to the forms that are used."}, "results": [{"model": "with 12 outer waters", "equation": "[Fe(CN)(H₂O)₅]⁺ + CN⁻ ⇌ [Fe(CN)₂(H₂O)₄] + H₂O", "known_error": "Against 553 binding constants that were measured, or follow from measured constants, ωB97M-V's values with 12 outer waters were 2.5 powers of ten off on average (50% of their mean size), with a mean error of +1.8. The other methods' average misses were: PBE0-D3(BJ) 3.3, r²SCAN-D4 2.9, CCSD(T) 2.5 (on 131). Between like-charged cases that differ only in the ion or the ligand, the 2741 changes were off by 67% of their measured mean size, and 92% of the 1754 of a power of ten or more had the right sign. Within one oxidation state, the 2708 changes were off by 67% of their measured mean size, and 92% of the 1736 of a power of ten or more had the right sign. The check of ωB97M-V, whose marks were 2 powers of ten, 50% and 85%, was missed. For the 270 with a ligand that we class, like this one, as binding by one donor, the mean error was +0.3, with a standard deviation of 1.9. For the 47 with this case's charges, the mean error was +0.0, with a standard deviation of 2.1. For the 8 with this ion, the mean error was +4.6, with a standard deviation of 3.8. For the 3 with this ligand, the mean error was +0.3.", "scatter": "Independent searches of one solute's outer waters scatter by about 6 kJ/mol, which here is a standard deviation of about 1.5 in the value.", "log₁₀ K of binding": {"ωB97M-V": 6.0, "PBE0-D3(BJ)": 6.1, "r²SCAN-D4": 6.3}, "agreement": "The 3 methods agree in sign, and span 0.3, or 5% of ωB97M-V's value. They share the structures and the model of the water, whose errors aren't in that spread."}, {"model": "with no outer waters", "equation": "[Fe(CN)(H₂O)₅]⁺ + CN⁻ ⇌ [Fe(CN)₂(H₂O)₄] + H₂O", "known_error": "Against 553 binding constants that were measured, or follow from measured constants, ωB97M-V's values with no outer waters were 9.3 powers of ten off on average (185% of their mean size), with a mean error of +9.3. The other methods' average misses were: PBE0-D3(BJ) 10.0, r²SCAN-D4 10.1, LC-ωPBE-D3(BJ) 10.4, CCSD(T) 9.1 (on 188). Between like-charged cases that differ only in the ion or the ligand, the 2741 changes were off by 121% of their measured mean size, and 93% of the 1754 of a power of ten or more had the right sign. Within one oxidation state, the 2708 changes were off by 120% of their measured mean size, and 93% of the 1736 of a power of ten or more had the right sign. The check of ωB97M-V, whose marks were 2 powers of ten, 50% and 85%, was missed. For the 270 with a ligand that we class, like this one, as binding by one donor, the mean error was +6.9, with a standard deviation of 5.1. For the 47 with this case's charges, the mean error was +7.4, with a standard deviation of 4.2. For the 8 with this ion, the mean error was +8.9, with a standard deviation of 8.7. For the 3 with this ligand, the mean error was +0.2.", "log₁₀ K of binding": {"ωB97M-V": 7.1, "PBE0-D3(BJ)": 8.5, "r²SCAN-D4": 8.4, "LC-ωPBE-D3(BJ)": 8.5}, "agreement": "The 4 methods agree in sign, and span 1.4, or 20% of ωB97M-V's value. They share the structures and the model of the water, whose errors aren't in that spread.", "in_another_continuum": {"ωB97M-V in C-PCM": 6.8}}], "free_energy's_parts_kJ_per_mol": {"ωB97M-V energy in a vacuum": -522.4, "ωB97M-V SMD solvation": 470.1, "B3LYP-D4 nuclear motion, with spin and symmetry": 12.0, "total with no outer waters": -40.3, "ωB97M-V change to the model with outer waters": 5.9, "total with 12 outer waters": -34.4}, "species": [{"species": "[Fe(CN)(H₂O)₅]⁺", "spin": "quintet", "spins_tried": ["quintet"], "ωB97M-V_⟨S²⟩": 6.008, "coordination_number": 6, "shape": "octahedral", "opposite_each_other": ["C of CN and H₂O", "H₂O and H₂O", "H₂O and H₂O"], "bonds_to_the_centre": [{"donor": "C of CN", "B3LYP-D4_lengths_Å": [2.118], "ωB97M-V_bond_orders": [0.36]}, {"donor": "H₂O", "B3LYP-D4_lengths_Å": [2.175, 2.178, 2.18, 2.193, 2.204], "ωB97M-V_bond_orders": [0.15, 0.15, 0.14, 0.14, 0.13]}], "ωB97M-V_charges_e": {"Fe": 1.4, "CN": -0.82, "H₂O, on average": 0.08}, "ωB97M-V_spin_on_the_centre": 3.79, "most_positive_proton": {"on": "O", "ωB97M-V_charge_e": 0.435, "B3LYP-D4_bond_length_Å": 0.971}, "ωB97M-V_levels_eV": {"highest filled": -8.799, "lowest empty": 0.491}, "ωB97M-V_dipole_D": 15.45, "ωB97M-V_SMD_solvation_energy_kJ_per_mol": -396.0, "B3LYP-D4_zero_point_energy_kJ_per_mol": 335.7, "symmetry_number": 4, "searched": {"relaxations by the learned potential": 396, "constitutions ranked by DFT": 52, "forms that DFT began to relax": 8}, "other_forms": [{"form": "[Fe(CN)(H₂O)₄]⁺", "spin": "quintet", "shape": "trigonal bipyramidal", "donors": {"C of CN": 1, "H₂O": 4}, "free_energy_above_it_with_no_outer_waters_kJ_per_mol": {"ωB97M-V": 12.9, "PBE0-D3(BJ)": 8.0, "r²SCAN-D4": 11.5, "LC-ωPBE-D3(BJ)": 6.6}}], "its_clusters_with_outer_waters": [{"hydrogen_bonds_given_to_the_outer_waters": 10, "hydrogen_bonds_taken_from_them": 7, "ωB97M-V_charge_on_them_e": 0.3, "B3LYP-D4_bonds_to_the_centre_Å": {"C of CN": [2.132], "H₂O": [2.132, 2.174, 2.224, 2.226, 2.253]}, "ωB97M-V_chemical_potential_less_that_with_no_outer_waters_kJ_per_mol": -11.7}]}, {"species": "CN⁻", "spin": "singlet", "ωB97M-V_most_negative_donor's_charge_e": -0.61, "ωB97M-V_levels_eV": {"highest filled": -9.935, "lowest empty": 2.224}, "ωB97M-V_dipole_D": 0.54, "ωB97M-V_SMD_solvation_energy_kJ_per_mol": -266.2, "B3LYP-D4_zero_point_energy_kJ_per_mol": 12.9, "symmetry_number": 1, "searched": {"relaxations by the learned potential": 88, "constitutions ranked by DFT": 1, "forms that DFT began to relax": 4}, "its_clusters_with_outer_waters": [{"hydrogen_bonds_given_to_the_outer_waters": 0, "hydrogen_bonds_taken_from_them": 3, "ωB97M-V_charge_on_them_e": -0.23, "ωB97M-V_chemical_potential_less_that_with_no_outer_waters_kJ_per_mol": -8.0}, {"hydrogen_bonds_given_to_the_outer_waters": 0, "hydrogen_bonds_taken_from_them": 3, "ωB97M-V_charge_on_them_e": -0.22, "ωB97M-V_chemical_potential_less_that_with_no_outer_waters_kJ_per_mol": -2.8}, {"hydrogen_bonds_given_to_the_outer_waters": 0, "hydrogen_bonds_taken_from_them": 5, "ωB97M-V_charge_on_them_e": -0.25, "ωB97M-V_chemical_potential_less_that_with_no_outer_waters_kJ_per_mol": -12.7}]}, {"species": "[Fe(CN)₂(H₂O)₄]", "spin": "quintet", "spins_tried": ["quintet", "singlet"], "ωB97M-V_⟨S²⟩": 6.011, "coordination_number": 6, "shape": "octahedral", "opposite_each_other": ["C of CN and C of CN", "H₂O and H₂O", "H₂O and H₂O"], "bonds_to_the_centre": [{"donor": "C of CN", "B3LYP-D4_lengths_Å": [2.144, 2.144], "ωB97M-V_bond_orders": [0.32, 0.32]}, {"donor": "H₂O", "B3LYP-D4_lengths_Å": [2.22, 2.221, 2.225, 2.233], "ωB97M-V_bond_orders": [0.13, 0.13, 0.12, 0.12]}], "ωB97M-V_charges_e": {"Fe": 1.35, "CN, on average": -0.83, "H₂O, on average": 0.08}, "ωB97M-V_spin_on_the_centre": 3.79, "most_positive_proton": {"on": "O", "ωB97M-V_charge_e": 0.429, "B3LYP-D4_bond_length_Å": 0.971}, "ωB97M-V_levels_eV": {"highest filled": -8.646, "lowest empty": 0.676}, "ωB97M-V_dipole_D": 3.47, "ωB97M-V_SMD_solvation_energy_kJ_per_mol": -161.3, "B3LYP-D4_zero_point_energy_kJ_per_mol": 290.5, "symmetry_number": 8, "searched": {"relaxations by the learned potential": 1056, "constitutions ranked by DFT": 135, "forms that DFT began to relax": 20}, "other_forms": [{"form": "[Fe(CN)₂(H₂O)₃]", "spin": "quintet", "shape": "trigonal bipyramidal", "donors": {"C of CN": 2, "H₂O": 3}, "free_energy_above_it_with_no_outer_waters_kJ_per_mol": {"ωB97M-V": -2.3, "PBE0-D3(BJ)": -8.5, "r²SCAN-D4": -6.6, "LC-ωPBE-D3(BJ)": -10.1}}, {"form": "[Fe(CN)₂(H₂O)₄]", "spin": "singlet", "shape": "octahedral", "donors": {"C of CN": 2, "H₂O": 4}, "free_energy_above_it_with_no_outer_waters_kJ_per_mol": {"ωB97M-V": 58.6, "PBE0-D3(BJ)": 89.6, "r²SCAN-D4": 26.1, "LC-ωPBE-D3(BJ)": 60.0}}], "B3LYP-D4_harmonic_wavenumbers_cm⁻¹": "57 60 90 93 94 99 103 121 121 134 140 146 154 196 217 242 253 266 272 281 295 310 325 331 344 348 353 504 511 517 533 1575 1576 1577 1578 2217 2219 3749 3749 3750 3753 3828 3828 3829 3831", "B3LYP-D4_atoms_Å": "Fe 0.000 0.000 0.000; C 0.421 2.084 -0.275; N 0.653 3.222 -0.428; C -0.426 -2.082 0.279; N -0.656 -3.221 0.430; O 2.158 -0.472 -0.266; O -2.155 0.471 0.251; O -0.371 -0.219 -2.191; O 0.334 0.226 2.185; H 0.115 0.405 -2.755; H 2.480 -1.273 0.178; H -2.467 1.277 -0.192; H 0.935 0.938 2.455; H 0.638 -0.565 2.659; H 2.783 0.229 -0.018; H -2.775 -0.227 -0.017; H -0.174 -1.099 -2.551", "forms_compared_with_outer_waters": {"about": "Each is from its own search, and as DFT left it. Their free energies are by ωB97M-V and the learned potential's vibrations, and are unsure by about 10 kJ/mol. ", "forms": [{"form": "[Fe(CN)₂(H₂O)₄]", "spin": "quintet", "shape": "octahedral", "donors": {"C of CN": 2, "H₂O": 4}, "free_energy_kJ_per_mol": 0}, {"form": "[Fe(CN)₂(H₂O)₃]", "spin": "quintet", "shape": "trigonal bipyramidal", "donors": {"C of CN": 2, "H₂O": 3}, "free_energy_kJ_per_mol": 21}]}, "its_clusters_with_outer_waters": [{"hydrogen_bonds_given_to_the_outer_waters": 8, "hydrogen_bonds_taken_from_them": 5, "ωB97M-V_charge_on_them_e": 0.28, "B3LYP-D4_bonds_to_the_centre_Å": {"C of CN": [2.15, 2.166], "H₂O": [2.18, 2.201, 2.205, 2.322]}, "ωB97M-V_chemical_potential_less_that_with_no_outer_waters_kJ_per_mol": -22.7}], "the_first_cluster's_B3LYP-D4_atoms_Å": "Fe 0.000 0.000 0.000; C 0.683 2.032 -0.167; N 0.959 3.165 -0.289; C -0.661 -2.056 0.159; N -0.971 -3.187 0.191; O 2.026 -0.683 0.540; O -2.076 0.585 -0.313; O 0.290 -0.248 -2.168; O -0.229 0.170 2.304; H -0.032 0.497 -2.733; H 1.910 -1.301 1.297; H -2.254 1.501 -0.660; H 0.288 0.923 2.685; H 0.207 -0.643 2.649; H 2.553 0.065 0.925; H -2.531 0.572 0.559; H -0.108 -1.070 -2.534; O -0.766 -2.705 -2.957; H -1.637 -2.652 -3.381; H -0.953 -3.000 -2.046; O -0.599 4.212 -2.393; H 0.074 4.056 -1.693; H -0.417 5.089 -2.762; O -2.829 0.864 2.333; H -1.919 0.519 2.514; H -3.429 0.393 2.928; O 3.381 1.330 1.800; H 2.661 1.725 2.348; H 3.635 2.032 1.182; O 0.647 6.984 2.742; H 1.369 7.060 3.387; H -0.092 7.465 3.148; O 0.145 -4.513 2.464; H -0.542 -4.734 3.112; H -0.346 -4.203 1.670; O 1.238 2.251 3.293; H 1.310 2.329 4.256; H 0.807 3.088 2.977; O -2.656 3.623 1.734; H -1.734 3.902 1.936; H -2.719 2.691 2.037; O -2.770 3.114 -0.985; H -2.722 3.411 -0.043; H -2.069 3.610 -1.458; O 1.322 -2.062 2.870; H 1.915 -2.077 3.635; H 0.927 -2.968 2.811; O 0.003 4.370 2.146; H 0.370 4.177 1.257; H 0.243 5.304 2.356; O -0.618 1.797 -3.763; H -1.548 1.633 -3.981; H -0.614 2.682 -3.331"}], "run_times": ["a search by a learned potential (OrbMol-v2, with a cheap continuum), with single points by B3LYP-D4 in C-PCM water in PySCF, 5 runs (2 to 21 atoms): 18 to 422 s each on 8 vCPUs (AMD EPYC).", "relaxation of the likeliest forms by B3LYP-D4 in C-PCM water, in PySCF, 5 runs (17 to 21 atoms): 325 to 1,623 s each on 8 vCPUs (AMD EPYC, Intel Xeon).", "a search by a learned potential (OrbMol-v2, with a cheap continuum), with single points and forces by B3LYP-D4 in C-PCM water in PySCF, 6 runs (17 to 21 atoms): 434 to 868 s each on 8 vCPUs (AMD EPYC).", "relaxation of the likeliest forms by B3LYP-D4 in C-PCM water, in PySCF, 2 runs (2 to 3 atoms): 17 to 29 s each on 4 vCPUs (AMD EPYC).", "vibrations by B3LYP-D4 in C-PCM water, in PySCF, 2 runs (2 to 3 atoms): 5 to 7 s each on 4 vCPUs (AMD EPYC).", "def2-TZVPD single points in PySCF, in four functionals in SMD water, and in ωB97M-V also in C-PCM and a vacuum, 15 runs (2 to 21 atoms): 11 to 715 s each on 4 vCPUs (AMD EPYC, Intel Xeon).", "vibrations by B3LYP-D4 in C-PCM water, in PySCF, 5 runs (14 to 18 atoms): 217 to 339 s each on 16 vCPUs (AMD EPYC).", "a search of outer waters by a learned potential (OrbMol-v2, with a cheap continuum), 6 runs (38 to 54 atoms): 283 to 857 s each on 32 vCPUs (AMD EPYC, Intel Xeon).", "relaxation with outer waters by B3LYP-D4 in C-PCM water, in PySCF, 6 runs (38 to 54 atoms): 224 to 1,428 s each on 16 vCPUs (AMD EPYC, Intel Xeon).", "vibrations with outer waters by B3LYP-D4 in C-PCM water, in PySCF, 9 runs (38 to 54 atoms): 590 to 2,283 s each on 32 vCPUs (AMD EPYC, Intel Xeon).", "def2-TZVPD single points in PySCF, in three functionals in SMD water, 3 runs (50 to 54 atoms): 1,271 to 1,649 s each on 16 vCPUs (AMD EPYC).", "def2-TZVPD single points in PySCF, in three functionals in SMD water, 3 runs (38 atoms): 683 to 754 s each on 8 vCPUs (AMD EPYC)."]}